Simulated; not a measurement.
{"formula": "Nb2Mn", "space_group": "I4/mmm", "property": "relaxed structure and formation energy", "method": {"name": "r²SCAN", "program": "dft", "known_error": "On alloys and other crystals with few anions or none in our tests, it missed measured formation enthalpies by 0.05 eV per atom and volumes by 1.5% on average. Its competing phases and elements may have used any of our builds. Put on one zero, their energies agreed within 0.13 meV per atom in nine of ten, but about one magnetic run in fifty ended in another state."}, "notes": ["A learned potential took the relaxation's first steps, and DFT finished it. No distortion of lower symmetry was looked for, except any that an order of spins or orbitals brings, so the crystal may be unstable against one.", "The hull is built from a list of measured and predicted phases of these elements, in the same method. Most of those were relaxed by a learned potential and then loosely by DFT, which in a few left the potential's cell as it was.", "In our tests the cohesive energies of 22 transition metals missed by 0.4 eV per atom on average, and a compound carries its elements' errors in proportion.", "The states at the Fermi level are averaged over about 0.1 eV.", "The formation energy is relative to bcc Nb and antiferromagnetic δ-Mn (lower in r²SCAN than its usual form)."], "values": {"formation_energy_eV_per_atom": 0.063, "energy_above_hull_meV_per_atom": 82, "cohesive_energy_eV_per_atom": 5.3, "band_gap_eV": 0.0, "states_at_fermi_level_per_eV_per_atom": 0.47, "unenhanced_sommerfeld_coefficient_mJ_per_K2_per_mol_of_atoms": 1.12, "density_g_per_cm3": 8.55, "volume_Å3_per_atom": 15.59, "magnetic_order": "none", "dimensions_of_bonding": 3, "is_polar": false, "nearest_neighbours_Å": {"Nb–Mn": 2.66}, "neighbours": {"Nb": "4 Mn at 2.66 Å and 9 Nb (4 at 2.86, 1 at 3.01 and 4 at 3.11 Å)", "Mn": "8 Nb at 2.66 Å and 4 Mn at 3.11 Å"}, "lowest_mixture_of_other_formulas": [{"formula": "NbMn2", "space_group": "Ama2", "share_of_atoms": 0.5, "formation_energy_eV_per_atom": -0.037}, {"formula": "Nb", "share_of_atoms": 0.5}], "energy_above_that_mixture_meV_per_atom": 82}, "structure": {"cell": {"a": 3.107, "c": 9.688}, "sites": [["Nb", "4e", 0, 0, 0.3445], ["Mn", "2a", 0, 0, 0]], "relaxed_in": "r²SCAN", "before_relaxation": {"source": "a calculated one from the Alexandria database", "space_group": "I4/mmm", "cell": {"a": 3.13, "c": 9.696}, "sites": [["Nb", "4e", 0, 0, 0.3436], ["Mn", "2a", 0, 0, 0]]}}, "notes_on_the_results": {"notes": ["Learned potentials relaxed some other structures of this formula and put them higher, and DFT didn't calculate them. The nearest is in space group Fmmm, and is estimated to lie about 70 meV per atom higher.", "The relaxed crystal is itself among the listed phases, one from Alexandria.", "No lower state came from starting with parallel or opposed spins."]}, "run_times": {"relaxation_and_ground_state": ["The learned potential PET-OMat, first guess at the structure, which DFT may not use (3 atoms): 7 s on 4 vCPUs (Intel Xeon).", "r²SCAN single point, 14 runs: from 3 s (3 atoms, 972 k-points, light settings) to 48 s (12 atoms, 288 k-points, spin-polarised, light settings) on 4 vCPUs, summing to 3.2 min.", "r²SCAN relaxation, 5 runs (3 atoms): from 7 s (800 k-points, 6 steps) to 55 s (4,608 k-points, spin-polarised, 12 steps) on 4 vCPUs, summing to 2.5 min.", "r²SCAN single point, 2 runs (spin-polarised, light settings): 13 s (3 atoms, 800 k-points) and 7.9 min (6 atoms, 400 k-points) on 4 vCPUs.", "r²SCAN single point with band energies (3 atoms, 972 k-points, bands at 387 k-points): 13 s on 4 vCPUs (Intel Xeon Platinum 8124M).", "Together these used 57 vCPU-minutes."]}}